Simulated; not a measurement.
{"formula": "La5Ti4O15", "space_group": "P-3c1", "property": "surface energy and work function", "of": {"face": "(1 0 -1 0)", "termination": "half a plane of O, with La2TiO2 at 0.79 Å beneath it as cut"}, "method": {"name": "r²SCAN on a slab", "program": "dft", "known_error": "In our r²SCAN tests on four faces of Fe and Ni, work functions were 0.25 to 1.0 eV too low, and Fe's mean surface energy matched measurement; other magnets' are untested."}, "notes": ["The slab was started in the crystal's magnetic order, and no other was tried at the face.", "The surface stress is rough: in our test on one face of a metal, it went from 0.8 to 1.9 N/m with the mesh and the thickness.", "The cut leaves half of one plane on each side, and a face that ends in a whole plane can have very different values.", "The cut breaks 29.3 La–O (2.51 to 3.04 Å) and 6.5 Ti–O (1.96 Å) bonds per nm², for the two new faces together.", "The slab's atoms weren't shaken in DFT, so any distortion that orders the orbitals at the face may have been missed. In our tests with a U on six faces whose ions have a choice of orbitals, shaking lowered two surface energies, by 12 and 23%.", "The slab is bare and stoichiometric. A learned potential (PET-OMat) chose its cut and starting positions, from which r²SCAN relaxed it, with its middle held. A reconstruction may have been missed, and no other thickness was tried.", "The remaining notes are on the crystal's structure and ground state.", "A real form can lie above another if it is made at high pressure or temperature. DFT can also misrank two forms, as r²SCAN puts rutile above anatase, and hcp Co above bcc.", "Without a U, r²SCAN can turn an insulating oxide or halide with moments into a metal.", "r²SCAN can give a metal moments that are too large, or that the real one lacks, and can choose the wrong order."], "caution": "Some of these results are doubtful; see the notes after them.", "structure": {"cell": {"a": 5.526, "c": 22.25}, "sites": [["La", "2b", 0, 0, 0], ["La", "4d", "1/3", "2/3", 0.1087], ["La", "4d", "1/3", "2/3", 0.2865], ["Ti", "4c", 0, 0, 0.1581], ["Ti", "4d", "1/3", "2/3", 0.4489], ["O", "6e", 0.5, 0, 0], ["O", "12g", 0.1271, 0.3446, 0.1968], ["O", "12g", 0.1303, 0.3276, 0.9003]], "relaxed_in": "r²SCAN", "starting_structure": "a measured one from the Crystallography Open Database", "slab": {"atoms": 144, "thickness_A": 14.4, "surface_cell": {"a": 5.53, "b": 22.25, "gamma": 90.0}}}, "values": {"surface_energy_J_per_m2": null, "work_function_eV": 2.39, "tensile_surface_stress_averaged_over_directions_N_per_m": 0.0, "outer_atoms_move_out_from_slab_middle_A": {"O": 0.33}}, "ground_state": {"method": "r²SCAN", "program": "dft", "energy_above_hull_meV_per_atom": 36, "magnetic_order": "ferromagnetic", "kind_of_order_is_decided_in_this_method": false}, "notes_on_the_results": {"notes": ["Relaxed in a learned potential, the crystal would itself distort in this face's cell. That may have lowered the surface energy by up to 0.20 J/m², so it isn't given as a value. The slab's free planes may have distorted too, so its other values are less sure.", "Relaxing moves O atoms by up to 1.5 Å, so the values are of a face that has rearranged, and may no longer end as it was cut.", "In r²SCAN+U (U = 1.4 eV on Ti) the crystal has a gap of 0.24 eV. Here it's relaxed and cut without the U, which our slabs keep only for closed shells, or for magnets with a clear gap. The slab's d or f electrons may still have settled in other orbitals than the crystal's, which isn't checked directly.", "The remaining notes are on the crystal's structure and ground state.", "Another structure of this formula, one built by analogy with a form of BaLa₄Ti₄O₁₅, in space group P-3c1 too but with its atoms arranged differently, lies 32 meV per atom below the crystal.", "The magnetic order is undecided, since the lowest states are too close to rank with confidence.", "The Ti ions lie on a symmetry axis and, by a rough count from the net moment, may have their d level partly filled, and no run started from a Jahn–Teller distortion that alternates from ion to ion. So r²SCAN could have missed a gap that needs such a distortion, or an order of the orbitals or charges.", "The ground state's Fermi level lies about 0.3 eV above a gap of about 3.1 eV, with 2 electrons between them for every 48 atoms. A functional without exact exchange, or a high symmetry, can spread out a carrier that the real crystal traps."]}, "run_times": {"this_property": ["The learned potential PET-OMat, first guess at the structure, which DFT may not use (48 atoms): 8 s on 4 vCPUs (AMD EPYC).", "The learned potential PET-OMat, screening and relaxations of candidate slabs, 6 runs: from 8 s (at most 96 atoms) to 17 min (at most 174 atoms, 8 faces) on 16 vCPUs (AMD EPYC), summing to 30 min.", "r²SCAN relaxation in a fixed cell (48 atoms, 49 k-points, spin-polarised, cell with vacuum, 8 steps): 77 s on 16 vCPUs (AMD EPYC).", "r²SCAN relaxation in a fixed cell, 3 runs (144 atoms, 14 k-points, spin-polarised, cell with vacuum): from 6.8 min (7 steps) to 14 min (8 steps) on 32 vCPUs (AMD EPYC), summing to 31 min.", "r²SCAN single point, 4 runs (48 atoms, spin-polarised): from 47 s (100 k-points, cell with vacuum) to 5.4 min (420 k-points) on 16 vCPUs (AMD EPYC), summing to 12 min.", "r²SCAN single point, 3 runs (144 atoms, 30 k-points, spin-polarised, cell with vacuum): 5.5 to 14 min each on 32 vCPUs (AMD EPYC), summing to 26 min.", "Together these used 42 vCPU-hours.", "These runs were for 4 cuts of its faces together."]}}